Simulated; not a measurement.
{"formula": "NiPtSbO6", "space_group": "P4_2nm", "property": "band gap", "method": {"name": "HSE06, without phonons or spin–orbit coupling", "program": "dft", "known_error": "In our tests on 44 magnetic insulators of 3d metals, HSE06 missed the measured gap, mostly an edge of absorption, by 0.7 eV on average, and was usually too wide."}, "notes": ["The least direct gap is taken within one spin.", "HSE06 with spin–orbit coupling isn't set up here for magnets.", "Spin–orbit coupling, which is left out, may change this gap.", "The remaining notes are on the crystal's structure and ground state.", "r²SCAN+U can choose the wrong magnetic order, or give one to a crystal that really has none."], "caution": "Some of these results are doubtful; see the notes after them.", "structure": {"cell": {"a": 4.59, "c": 9.316}, "sites": [["Ni", "2a", 0, 0, 0], ["Pt", "2a", 0, 0, 0.3346], ["Sb", "2a", 0, 0, 0.6686], ["O", "4c", 0.1913, 0.1913, 0.5005], ["O", "4c", 0.1936, 0.1936, 0.1694], ["O", "4c", 0.198, 0.198, 0.8333]], "relaxed_in": "r²SCAN+U (U = 2.4 eV on Ni)", "starting_structure": "a calculated one from the Alexandria database"}, "values": {"band_gap_eV": 0.66, "gap_type": "indirect, but nearly direct", "valence_top_at": "Γ", "conduction_bottom_at": "X", "least_direct_gap_eV": 0.67, "least_direct_gap_at": "Γ", "band_gap_with_spin_orbit_eV": null, "sizes_of_the_largest_moments_within_atomic_spheres_μB": {"Ni": 1.77, "Pt": 0.34, "O": 0.18}}, "ground_state": {"method": "r²SCAN+U", "program": "dft", "energy_above_hull_meV_per_atom": 30, "band_gap_eV": 0.0, "band_gap_with_spin_orbit_eV": 0.0, "magnetic_order": "ferromagnetic"}, "notes_on_the_results": {"notes": ["Both edges belong to the minority spin.", "HSE06 can hold up moments and open a false gap in a compound of a 4d or 5d metal that is really a metal, as many ruthenates and molybdates are.", "The structure was relaxed as a metal's, since r²SCAN+U leaves it no gap.", "The remaining notes are on the crystal's structure and ground state.", "The crystal comes out as a metal with its U, which suits insulators: a U favours moments, and an order of charges or orbitals that would open a gap can be missed."]}, "run_times": {"this_property": ["HSE06 single point with band energies, 3 runs (18 atoms, 72 k-points, spin-polarised): from 74 s (bands at 3 k-points) to 2.2 min (bands at 12 k-points) on 16 vCPUs (AMD EPYC), summing to 4.9 min.", "PBEsol+U single point, 6 runs (18 atoms, 16 k-points, spin-polarised): 11 to 18 s each on 4 vCPUs (AMD EPYC), summing to 86 s.", "PBEsol+U search for the lowest filling of the orbitals (18 atoms, 16 k-points, spin-polarised, light settings): 55 s on 4 vCPUs (AMD EPYC).", "Together these used 88 vCPU-minutes."]}}